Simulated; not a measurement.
{"formula": "Fe2Ni3Rh4", "space_group": "C2/m", "property": "relaxed structure and formation energy", "method": {"name": "r²SCAN", "program": "dft", "known_error": "On magnetic metals in our tests, it missed measured formation enthalpies by 0.08 eV per atom and volumes by 2% on average. Its competing phases and elements may have used any of our builds. Put on one zero, their energies agreed within 0.13 meV per atom in nine of ten, but about one magnetic run in fifty ended in another state."}, "notes": ["A learned potential took the relaxation's first steps, and DFT finished it. No distortion of lower symmetry was looked for, except any that an order of spins or orbitals brings, so the crystal may be unstable against one.", "The hull is built from a list of measured and predicted phases of these elements, in the same method. Most of those were relaxed by a learned potential and then loosely by DFT, which in a few left the potential's cell as it was.", "In our tests the cohesive energies of 22 transition metals missed by 0.4 eV per atom on average, and a compound carries its elements' errors in proportion.", "The states at the Fermi level are averaged over about 0.1 eV.", "A label such as Ni1 counts that element's sites, in the structure's order.", "The formation energy is relative to ferromagnetic bcc Fe, ferromagnetic fcc Ni and fcc Rh.", "Our list of phases has no other structure of this formula, so none was compared.", "r²SCAN puts the magnetic metals Cr, Fe and Co too low in energy beside many of their compounds, so one that has been made can seem unstable, most of all where that element is among its competing phases. In our tests, the formation energies of CoSb, Co₂P, Zr₂Co, HfCo₂, FeGe, FeSi and Cr₃Si lay about 0.1 to 0.2 eV per atom above measured ones, but those of Pt's alloys with Cr or Fe (CrPt₃, FePt, FePt₃ and Fe₃Pt) lay about as far below.", "The calculation leaves out spin–orbit coupling, which is strong on Rh, and can change or remove the moments, and with them the order and any gap.", "r²SCAN can give a metal moments that are too large, or that the real one lacks, and can choose the wrong order."], "values": {"formation_energy_eV_per_atom": -0.035, "energy_above_hull_meV_per_atom": 82, "cohesive_energy_eV_per_atom": 5.04, "band_gap_eV": 0.0, "states_at_fermi_level_per_eV_per_atom": 0.87, "unenhanced_sommerfeld_coefficient_mJ_per_K2_per_mol_of_atoms": 2.05, "density_g_per_cm3": 10.23, "volume_Å3_per_atom": 12.62, "magnetic_order": "ferromagnetic", "kind_of_order_is_decided_in_this_method": true, "net_moment_μB_per_formula_unit": 11.86, "dimensions_of_bonding": 3, "is_polar": false, "nearest_neighbours_Å": {"Fe–Rh": 2.54, "Ni–Ni": 2.54, "Fe–Ni": 2.55}, "neighbours": {"Fe": "5 Rh (3 at 2.54 and 2 at 2.59 Å), 3 Ni (2 at 2.55 and 1 at 2.59 Å) and 4 Fe (2 at 2.66 and 2 at 2.74 Å) [cuboctahedron]", "Ni1": "4 Fe at 2.55 Å, 6 Rh (2 at 2.60 and 4 at 2.61 Å) and 2 Ni at 2.66 Å [cuboctahedron]", "Ni2": "4 Ni (2 at 2.54 and 2 at 2.66 Å), 7 Rh at 2.59 to 2.68 Å and 1 Fe at 2.59 Å [cuboctahedron]", "Rh1": "2 Fe at 2.54 Å, 5 Rh (1 at 2.60, 2 at 2.66 and 2 at 2.68 Å) and 5 Ni (1 at 2.60, 2 at 2.62 and 2 at 2.65 Å) [cuboctahedron]", "Rh2": "3 Fe (1 at 2.54 and 2 at 2.59 Å), 5 Ni (2 at 2.59, 2 at 2.61 and 1 at 2.68 Å) and 4 Rh (2 at 2.66 and 2 at 2.68 Å) [cuboctahedron]"}, "lowest_mixture_of_other_formulas": [{"formula": "FeNi2Rh", "space_group": "P4/mmm", "share_of_atoms": 0.667, "formation_energy_eV_per_atom": -0.135, "structure_is_from": "Alexandria"}, {"formula": "FeRh7", "space_group": "Fm-3m", "share_of_atoms": 0.296, "formation_energy_eV_per_atom": -0.065, "structure_is_from": "Alexandria"}, {"formula": "FeRh", "space_group": "Pm-3m", "share_of_atoms": 0.037, "formation_energy_eV_per_atom": -0.235, "structure_is_from": "the Materials Project"}], "energy_above_that_mixture_meV_per_atom": 82}, "structure": {"cell": {"a": 11.234, "b": 2.659, "c": 7.804, "beta": 103.02}, "sites": [["Fe", "4i", 0.3412, 0, 0.115], ["Ni", "2a", 0, 0, 0], ["Ni", "4i", 0.3292, 0, 0.4431], ["Rh", "4i", 0.001, 0, 0.6666], ["Rh", "4i", 0.3291, 0, 0.7861]], "relaxed_in": "r²SCAN", "before_relaxation": {"source": "a calculated one from the Alexandria database", "space_group": "C2/m", "cell": {"a": 11.304, "b": 2.672, "c": 7.857, "beta": 103.31}, "sites": [["Fe", "4i", 0.3391, 0, 0.1124], ["Ni", "2a", 0, 0, 0], ["Ni", "4i", 0.3292, 0, 0.4415], ["Rh", "4i", 0.0015, 0, 0.6669], ["Rh", "4i", 0.3304, 0, 0.7853]]}}, "run_times": {"relaxation_and_ground_state": ["The learned potential PET-OMat, first guess at the structure, which DFT may not use (9 atoms): 12 s on 4 vCPUs (Intel Xeon).", "r²SCAN single point, 2 runs (9 atoms): 28 s (96 k-points, spin-polarised) and 33 s (400 k-points, light settings) on 4 vCPUs (Intel Xeon).", "r²SCAN single point, 18 runs (spin-polarised): from 15 s (9 atoms, 432 k-points, light settings) to 5.0 min (36 atoms, 144 k-points, light settings) on 16 vCPUs (Intel Xeon), summing to 16 min.", "r²SCAN relaxation, 3 runs (spin-polarised, 6 steps): from 39 s (9 atoms, 405 k-points) to 70 s (18 atoms, 196 k-points) on 16 vCPUs (Intel Xeon), summing to 2.9 min.", "r²SCAN single point, with its SCF unconverged (18 atoms, 240 k-points, spin-polarised, light settings): 5.9 min on 16 vCPUs (Intel Xeon).", "r²SCAN single point (18 atoms, 240 k-points, spin-polarised, light settings): 6.7 min on 32 vCPUs (Intel Xeon).", "r²SCAN single point with band energies, 2 runs (9 atoms, 960 k-points, spin-polarised): 56 s (bands at 286 k-points) and 71 s (bands at 285 k-points) on 16 vCPUs (Intel Xeon).", "Together these used 11 vCPU-hours."]}}